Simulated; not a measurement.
{"formula": "Rb3Bi3NpS8", "space_group": "R-3m", "property": "magnetic ground state among collinear orders", "method": {"name": "r²SCAN+rVV10", "program": "dft", "known_error": "On compounds of Ce, Yb and the actinides in our tests, it told rightly whether a magnet has a net moment or is an antiferromagnet in 29 of 41, and gave moments to 30 of 43 that have no magnetic order."}, "notes": ["The moments are spins alone, and a site's is that within a sphere whose radius is about 0.4 of its atom's shortest bond.", "A label such as S2 counts that element's sites, in the structure's order.", "The values with spin–orbit coupling rest on a further run, with no atom moved and the spins started along c. All the others leave it out. A small change in an actinide's spin doesn't show that the coupling matters little.", "A partly filled 5f shell has several states in r²SCAN, and a calculation can end in one that is up to 0.1 eV per atom above the lowest, with another gap and another ranking of the magnetic orders.", "The moments on neptunium are the spins alone, without the orbital moment, which opposes the spin and is usually as large or larger. The real moments on neptunium, and their order, may be quite different, or they may vanish.", "r²SCAN puts the filled 5f levels of neptunium too high and the empty ones too low, so the real gap may be much wider than r²SCAN's.", "With spin–orbit coupling a gap in r²SCAN+rVV10 is usually too narrow, so it needn't be nearer the real one than the gap without."], "caution": "Some of these results are doubtful; see the notes after them.", "values": {"magnetic_order": "antiferromagnetic", "kind_of_order_is_decided_in_this_method": false, "net_moment_μB_per_formula_unit": 0.0, "site_moments_μB": {"Np": [2.95, -2.95], "S2": [0.03, -0.03]}, "with_spin_orbit": {"sizes_of_spin_moments_μB": {"Np": 2.79}}, "without_it_on_the_same_k_points": {"sizes_of_spin_moments_μB": {"Np": 2.95}}}, "structure": {"cell": {"a": 8.164, "c": 23.319}, "sites": [["Rb", "9d", 0.5, 0, 0.5], ["Bi", "9e", 0.5, 0, 0], ["Np", "3a", 0, 0, 0], ["S", "6c", 0, 0, 0.2659], ["S", "18h", 0.1599, 0.8401, 0.0642]], "relaxed_in": "r²SCAN+rVV10", "starting_structure": "a calculated one from the Alexandria database"}, "ground_state": {"method": "r²SCAN+rVV10", "program": "dft", "energy_above_hull_meV_per_atom": 0}, "notes_on_the_results": {"notes": ["By their coarse meshes of k-points, the list's energies can be several meV off.", "The magnetic order is undecided, since the orders that were compared may have ended in different structures or states. The values are for the one that ends lowest. Spins are opposed in 2/3 of the Np–Np pairs at 8.16 Å and in 2/3 at 9.09 Å. The spins form alternating (012) layers, 6.0 Å apart. With its spins parallel, the net moment is 3.00 μB per formula unit, which counts the spin outside the spheres too.", "This is the lowest state found from five collinear starts. The list's distances and energies, per Np, are from rougher runs with fewer k-points, on the structure relaxed from parallel spins. With the two compared states relaxed and with the full k-points, this state lies 190 meV per Np below parallel spins. The list leaves out the state without moments, which lies at +2343.", "The spins lie far apart for so large a coupling. So the final difference probably comes from a distortion or a state that only one of the orders reached.", "The ground state's band edges weren't searched for again with spin–orbit coupling, so its gap with that may be too wide."]}}